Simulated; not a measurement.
{"series": "Ions by the loss of CO from Ru(allyl)ₙ(CO), in the gas", "what_changes": "the number of allyl ligands, n", "about": "These values are gathered from the members' own records, and the series may have further members that aren't given here. A pair of members is compared in the methods that have both. The methods disagree on it if two put it in opposite orders, each by more than any stated margin, and it's otherwise too close to tell if one is within that margin. Signs are counted likewise. A percentage is null where the mean size is within the margin. Agreement between methods doesn't show that they're right.", "quantities": [{"quantity": "the threshold at 0 K of dissociative ionisation, in eV", "methods_and_checks": ["A threshold is the least energy that an electron has to bring for the parts at rest, with no barrier or resonance calculated, and a negative one means that the step gives out energy. Single points in PySCF, in a triple-zeta basis with diffuse functions (quadruple zeta for CCSD(T)), on ωB97X-D3(BJ) structures, with a shared spin–orbit shift and, unless the value is vertical, zero-point energy. A member may never have been made. Each ion has the lowest form that any start reached. Other isomers weren't searched for, and may lie lower. The check that follows covers only the members that are marked as within it. On 16 measured thresholds of dissociative ionisation (of halomethanes, three hydrides and three carbonyls), ωB97M-V is off by a mean of 0.25 eV (2.1%), which passes the limit of 3% that was set beforehand, as do its trends."], "members": [{"member": "e⁻ + Ru(CO) → Ru⁺ + CO + 2 e⁻", "note": "CCSD(T) is unsure, since its triples move it by 0.65 eV for this value. One determinant may give only part of the spin–orbit lowering of the free Ru⁺, so thresholds that produce it may be too high.", "ωB97M-V": 8.79, "PBE0-D3(BJ)": 9.43, "r²SCAN-D4": 9.93, "B2GP-PLYP-D3(BJ)": 9.32, "CCSD(T)": 9.14}, {"member": "e⁻ + Ru(allyl)(CO) → Ru(allyl)⁺ + CO + 2 e⁻", "ωB97M-V": 8.47, "PBE0-D3(BJ)": 8.82, "r²SCAN-D4": 9.07, "B2GP-PLYP-D3(BJ)": 8.94, "CCSD(T)": 8.71}, {"member": "e⁻ + Ru(allyl)2(CO) → Ru(allyl)2⁺ + CO + 2 e⁻", "note": "ωB97M-V lies 0.36 eV outside the other functionals' range for this value, so the main value is unsure. In smaller compounds of transition metals where it did so, CCSD(T) usually lay towards the others.", "ωB97M-V": 8.17, "PBE0-D3(BJ)": 8.53, "r²SCAN-D4": 8.75, "B2GP-PLYP-D3(BJ)": 8.7}], "agreement": {"margin": 0.05, "all methods": {"on_each_member's_sign": {"agree": 3, "disagree": 0}, "on_each_pair's_order": {"agree": 3, "disagree": 0}}, "PBE0-D3(BJ) against ωB97M-V": {"on_each_member's_sign": {"agree": 3, "disagree": 0}, "on_each_pair's_order": {"agree": 3, "disagree": 0}, "mean_difference": 0.45, "mean_absolute_difference_as_percent_of_the_mean_size": 5.3, "mean_absolute_difference_in_changes_between_members_as_percent_of_their_mean_size": 46.8}, "r²SCAN-D4 against ωB97M-V": {"on_each_member's_sign": {"agree": 3, "disagree": 0}, "on_each_pair's_order": {"agree": 3, "disagree": 0}, "mean_difference": 0.773, "mean_absolute_difference_as_percent_of_the_mean_size": 9.1, "mean_absolute_difference_in_changes_between_members_as_percent_of_their_mean_size": 90.3}, "B2GP-PLYP-D3(BJ) against ωB97M-V": {"on_each_member's_sign": {"agree": 3, "disagree": 0}, "on_each_pair's_order": {"agree": 3, "disagree": 0}, "mean_difference": 0.51, "mean_absolute_difference_as_percent_of_the_mean_size": 6.0, "mean_absolute_difference_in_changes_between_members_as_percent_of_their_mean_size": 9.7}, "CCSD(T) against ωB97M-V": {"on_each_member's_sign": {"agree": 2, "disagree": 0}, "on_each_pair's_order": {"agree": 1, "disagree": 0}, "mean_difference": 0.295, "mean_absolute_difference_as_percent_of_the_mean_size": 3.4, "mean_absolute_difference_in_changes_between_members_as_percent_of_their_mean_size": 34.4}}}, {"quantity": "the threshold at 0 K of dissociative attachment, with the electron on what remains, in eV", "methods_and_checks": ["A threshold is the least energy that an electron has to bring for the parts at rest, with no barrier or resonance calculated, and a negative one means that the step gives out energy. Single points in PySCF, in a triple-zeta basis with diffuse functions (quadruple zeta for CCSD(T)), on ωB97X-D3(BJ) structures, with a shared spin–orbit shift and, unless the value is vertical, zero-point energy. A member may never have been made. Each ion has the lowest form that any start reached. Other isomers weren't searched for, and may lie lower. Thresholds of attachment aren't checked against measurements."], "members": [{"member": "e⁻ + Ru(CO) → Ru⁻ + CO", "note": "One determinant may give only part of the spin–orbit lowering of the free Ru⁻, so thresholds that produce it may be too high.", "ωB97M-V": 0.96, "PBE0-D3(BJ)": 1.34, "r²SCAN-D4": 1.58, "B2GP-PLYP-D3(BJ)": 1.31, "CCSD(T)": 0.89}, {"member": "e⁻ + Ru(allyl)(CO) → Ru(allyl)⁻ + CO", "note": "The triplet of Ru(allyl)⁻ lies too close to its singlet to be sure of its spin. In ωB97M-V, Ru(allyl)⁻ is a mixture of spins (⟨S²⟩ is 0.88, against 0.00 for a pure singlet), and no energy is corrected for that. Its own record has more doubts.", "ωB97M-V": 1.69, "PBE0-D3(BJ)": 1.95, "r²SCAN-D4": 2.06, "B2GP-PLYP-D3(BJ)": 1.97, "CCSD(T)": 1.64}, {"member": "e⁻ + Ru(allyl)2(CO) → Ru(allyl)2⁻ + CO", "note": "ωB97M-V lies 0.35 eV outside the other functionals' range for this value, so the main value is unsure. In smaller compounds of transition metals where it did so, CCSD(T) usually lay towards the others.", "ωB97M-V": 0.57, "PBE0-D3(BJ)": 0.95, "r²SCAN-D4": 1.08, "B2GP-PLYP-D3(BJ)": 0.92}], "agreement": {"margin": 0.05, "all methods": {"on_each_member's_sign": {"agree": 3, "disagree": 0}, "on_each_pair's_order": {"agree": 3, "disagree": 0}}, "PBE0-D3(BJ) against ωB97M-V": {"on_each_member's_sign": {"agree": 3, "disagree": 0}, "on_each_pair's_order": {"agree": 3, "disagree": 0}, "mean_difference": 0.34, "mean_absolute_difference_as_percent_of_the_mean_size": 31.7, "mean_absolute_difference_in_changes_between_members_as_percent_of_their_mean_size": 10.7}, "r²SCAN-D4 against ωB97M-V": {"on_each_member's_sign": {"agree": 3, "disagree": 0}, "on_each_pair's_order": {"agree": 3, "disagree": 0}, "mean_difference": 0.5, "mean_absolute_difference_as_percent_of_the_mean_size": 46.6, "mean_absolute_difference_in_changes_between_members_as_percent_of_their_mean_size": 22.3}, "B2GP-PLYP-D3(BJ) against ωB97M-V": {"on_each_member's_sign": {"agree": 3, "disagree": 0}, "on_each_pair's_order": {"agree": 3, "disagree": 0}, "mean_difference": 0.327, "mean_absolute_difference_as_percent_of_the_mean_size": 30.4, "mean_absolute_difference_in_changes_between_members_as_percent_of_their_mean_size": 6.3}, "CCSD(T) against ωB97M-V": {"on_each_member's_sign": {"agree": 2, "disagree": 0}, "on_each_pair's_order": {"agree": 1, "disagree": 0}, "mean_difference": -0.06, "mean_absolute_difference_as_percent_of_the_mean_size": 4.5, "mean_absolute_difference_in_changes_between_members_as_percent_of_their_mean_size": 2.7}}}]}